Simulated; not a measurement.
{"material": "amorphous Al₃₇Si₃₄B₂₉ oxynitride with 24% N", "nominal_atomic_percent": {"Al": 14.85, "B": 11.64, "N": 14.37, "O": 45.49, "Si": 13.65}, "how_its_cells_were_made": "The learned potential PET-MAD-S 1.6 cooled 6 melts of about 100 atoms (starting temperature 3900 to 4300 K) at 110 to 120 K/ps, with its pressure corrected to DFT's, to 45% of their starting temperature, and then to 300 K in a few ps. VASP, in r²SCAN+rVV10 without spin, then relaxed each glass's atoms and volume at 0 K. Springs kept the hot anions from pairing. So fast a quench leaves more disorder than a real glass has, and the composition may really crystallise or unmix.", "caution": "Some of these results are doubtful; see the notes after them.", "cell": "Number 1 of 6. One cell's values scatter about the glass's.", "atoms_in_the_cell": {"Al": 15, "B": 12, "N": 15, "O": 46, "Si": 14}, "structure": {"method": "A learned potential's quench, last relaxed in r²SCAN+rVV10 by our DFT code.", "cubic_cell_side_angstrom": 10.753, "positions_angstrom": {"Al": [[3.35, 7.9, 5.39], [5.21, 4.45, 3.8], [1.52, 4.32, 2.43], [5.19, 9.88, 5.13], [3.95, 1.27, 7.14], [2.23, 0.29, 4.98], [10.15, 10.72, 9.56], [7.94, 8.42, 2.56], [1.54, 6.56, 0.29], [9.84, 2.52, 8.31], [7.77, 5.22, 8.45], [2.98, 1.52, 1.62], [0.42, 8.17, 9.09], [0.47, 9.19, 5.76], [1.97, 9.47, 2.96]], "B": [[8.89, 9.17, 7.35], [6.25, 7.23, 4.75], [10.08, 2.49, 1.87], [2.06, 10.1, 7.96], [6.71, 3.03, 2.5], [5.69, 3.38, 8.32], [7.03, 7.05, 0.08], [0.91, 6.69, 6.59], [8.78, 1.59, 5.95], [5.88, 3.61, 0.01], [9.2, 0.03, 1.55], [1.0, 4.65, 5.2]], "N": [[2.97, 1.78, 5.7], [10.69, 3.58, 2.15], [4.69, 4.51, 10.51], [0.32, 5.41, 6.06], [6.94, 6.09, 9.91], [9.39, 4.27, 8.4], [6.83, 8.03, 0.95], [6.5, 3.04, 9.54], [9.84, 10.04, 0.5], [8.4, 10.23, 2.6], [6.65, 1.62, 2.78], [1.85, 4.06, 4.36], [0.39, 6.84, 7.88], [5.78, 4.86, 7.9], [2.02, 5.99, 1.94]], "O": [[2.8, 0.61, 8.38], [5.39, 10.01, 1.91], [2.61, 3.31, 1.3], [3.1, 9.04, 7.94], [7.58, 1.39, 6.66], [2.04, 0.83, 0.29], [8.77, 1.36, 4.6], [8.52, 6.35, 7.33], [4.58, 1.53, 0.95], [5.22, 0.04, 6.66], [9.48, 9.23, 8.62], [7.54, 9.49, 7.2], [8.79, 1.34, 9.27], [4.44, 5.9, 3.32], [7.02, 0.73, 0.36], [9.61, 8.96, 6.23], [2.79, 2.84, 9.47], [6.36, 0.46, 8.76], [2.64, 0.41, 2.99], [6.68, 10.43, 4.58], [3.45, 9.75, 5.16], [6.49, 3.47, 1.19], [3.73, 6.46, 6.41], [1.99, 5.15, 10.13], [0.91, 9.97, 4.28], [9.38, 1.45, 1.53], [6.81, 3.97, 3.45], [9.86, 1.98, 6.64], [10.67, 7.42, 10.65], [4.47, 4.14, 5.53], [5.24, 8.12, 5.15], [9.48, 7.76, 2.15], [6.17, 5.97, 5.39], [1.03, 9.85, 8.97], [1.51, 7.69, 5.83], [1.18, 8.77, 1.63], [2.21, 7.81, 9.97], [4.1, 3.06, 3.43], [1.46, 10.34, 6.67], [2.9, 7.98, 3.59], [4.95, 2.55, 7.66], [4.45, 6.93, 9.0], [7.15, 7.55, 3.84], [4.16, 7.64, 1.4], [0.41, 1.58, 9.13], [4.62, 9.17, 10.21]], "Si": [[3.59, 8.29, 9.29], [5.31, 5.68, 9.43], [6.76, 0.14, 7.24], [9.97, 5.6, 7.49], [10.42, 8.54, 1.13], [7.2, 1.44, 9.7], [1.99, 1.45, 9.59], [3.0, 4.02, 10.59], [5.88, 0.79, 1.51], [7.67, 0.57, 3.68], [4.98, 5.46, 6.4], [5.24, 8.73, 0.91], [3.26, 3.14, 4.8], [3.35, 6.78, 2.54]]}}, "density": {"method": "The volume that VASP's r²SCAN+rVV10 gave after the learned potential's quench.", "known_error": "It was 4% from the measured density (root mean square) in 45 oxide glasses and dense films.", "g_per_cm3": 2.5}, "thermal_conductivity": {"method": "Calculated by the harmonic theory of Allen and Feldman, in r²SCAN+rVV10 without spin, by our plane-wave PAW DFT code. That relaxed the cell's atoms again at its volume, to 0.003 eV/Å, and found its force constants by perturbation theory, at 500 eV and Γ. They were interpolated to 4×4×4 wavevectors, with the long-ranged forces of the Born charges. A mode's diffusivity sums its couplings to the others by the heat flux, and we gave that sum's delta function a Gaussian's standard deviation of 1.7 meV, which is four spacings of the lower half of the modes. The modes have Bose–Einstein statistics, and the structure is frozen at every temperature. Anharmonicity, the long free paths of sound waves, any electrons' heat and a film's interfaces are left out.", "known_error": "It usually reads low, and it failed its check on films. For about 55 bulk oxide glasses at room temperature, it gave a median 0.8 of the measured value, and 0.65 to 1.1 for eight in ten. About a quarter of those were measured as diffusivities, which we multiplied by our own heat capacities. For 19 oxide and nitride films the median was 0.8 too, but that range was 0.5 to 1.6, and it predicted the changes between one laboratory's films no better than assuming none. In–Zn and In–Ga–Zn oxides read 0.45 to 0.75, and no oxide of Hf or Zr could be checked. Other temperatures are nearly unchecked, and the cold values can be much lower still, as Si₃N₄'s was at 100 K.", "at_300_k_w_per_m_k": 0.952, "along_x_y_and_z_at_300_k_w_per_m_k": [0.881, 1.02, 0.955], "by_temperature_w_per_m_k": {"100 K": 0.413, "150 K": 0.612, "200 K": 0.76, "250 K": 0.87, "300 K": 0.952, "400 K": 1.06, "500 K": 1.13, "600 K": 1.17}}, "dielectric_response": {"method": "Perturbation theory in r²SCAN+rVV10 by our DFT code, on a shifted 2×2×2 mesh, with the ions' part from the harmonic modes at Γ. One soft mode can dominate that part in a cell.", "known_error": "These weren't themselves checked against measurements. In 356 oxide cells both constants were a median 2% above those of a method in VASP, whose static constant erred by about 25% against measured oxides. That one was 1.6 to 1.8 times too high for five of nine films with much La or Zr, and only 0.4 to 0.6 of the four highest measured constants, those of Nb₂O₅, SrTa₂O₆, LaLuO₃ and a bismuth borate.", "electronic_dielectric_constant": 2.71, "static_dielectric_constant": 5.71, "mean_born_charges_e": {"Al": 2.78, "B": 2.08, "N": -2.04, "O": -1.74, "Si": 3.15}}, "notes_on_the_results": {"caution": ["In this cell, as last relaxed in r²SCAN+rVV10 by our DFT code, boron has only two neighbours within 2 Å at 3 of 12 sites. The learned potential's fast quench often leaves such atoms, which a real glass needn't have. In r²SCAN+rVV10, cells with them typically have a harmonic mode at 1,800 to 2,100 cm⁻¹, which cells without them lack."]}, "run_times": ["r²SCAN+rVV10 relaxation, perturbation theory with a field and Allen–Feldman sums in our DFT code (102 atoms): 303 s on 16 vCPUs (AMD EPYC)."]}